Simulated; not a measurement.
{"formula": "Tl3AsSe3", "space_group": "R3m", "property": "the elastic constants, and the bulk, shear and Young's moduli, in HSE06", "method": {"name": "small strains in HSE06, starting from the crystal as relaxed in HSE06", "program": "dft", "run_in": "HSE06", "as_run": ["The DFT code strained the relaxed crystal in HSE06. Its stresses are corrected for a coarse k-mesh by runs of r²SCAN."], "in_general": "The crystal is relaxed in HSE06, with D3 dispersion if its ground state is in HSE06+D3 or has layers, chains or molecules, and strained slightly along each independent direction, in its magnetic order. Each cell's atoms are relaxed on a coarse k-mesh, and r²SCAN's change of stress on a fine one corrects for that, except in magnetic, correlated or nearly gapless insulators. The moduli are Hill's means at 0 K. The DFT code relaxes the crystal and each strained cell's atoms, and gives the stresses. Our own scripts combine them and fit the constants."}, "notes": ["The DFT code strained the relaxed crystal in HSE06. Its stresses are corrected for a coarse k-mesh by runs of r²SCAN."], "structure": {"cell": {"a": 10.165, "c": 7.243}, "sites": [["Tl", "9b", 0.1337, 0.8663, 0], ["As", "3a", 0, 0, 0.5804], ["Se", "9b", 0.1228, 0.8772, 0.4383]], "relaxed_in": "HSE06", "starting_structure": "a calculated one from the Materials Project"}, "values": {"bulk_modulus_in_HSE06_in_GPa": 13, "shear_modulus_in_HSE06_in_GPa": 4, "Young's_modulus_in_HSE06_in_GPa": 10}, "notes_on_the_results": {"notes": ["Elastic constants in GPa (atoms relaxed under strains of about 1%, x along a and y in the plane of a and b): C₁₁ = 18.9, C₁₂ = 10.8, C₁₃ = 11.1, C₃₃ = 17.4, C₄₄ = 4.0, C₁₄ = 1.9.", "A polycrystal, by Hill's mean: bulk modulus 13.5 GPa, shear modulus 3.5 GPa, Young's modulus 9.7 GPa, Poisson's ratio 0.38.", "Held at the hybrid's lattice and not its own, and with its atoms relaxed, r²SCAN gives a bulk modulus of 15.2 GPa and a shear modulus of 4.1 GPa."]}, "run_times": {"this_calculation": ["r²SCAN relaxation in a fixed cell for the elastic constants (7 atoms, 100 k-points, 4 steps): 35 s on 4 vCPUs (Intel Xeon).", "r²SCAN relaxation in a fixed cell for the elastic constants, 4 runs (7 atoms, 100 k-points): from 20 s (5 steps) to 80 s (8 steps) on 16 vCPUs, summing to 2.7 min.", "HSE06 relaxation in a fixed cell for the elastic constants, 4 runs (7 atoms, 3×3×3 k-mesh): from 2.1 min (6 steps) to 9.5 min (8 steps) on 16 vCPUs, summing to 17 min.", "r²SCAN single point for the elastic constants, 8 runs (7 atoms): from 6 s (3×3×3 k-mesh) to 16 s (100 k-points) on 4 vCPUs (Intel Xeon), summing to 88 s.", "Together these used 5.5 vCPU-hours."]}}